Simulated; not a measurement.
{"formula": "TmFe6Sn6", "space_group": "P6/mmm", "property": "altermagnetism and spin splitting", "method": {"name": "r²SCAN", "program": "our DFT code", "known_error": "Its classing of a given order agreed with a second analysis for all 137 antiferromagnets in our tests, so it is as sure as the calculated order and structure."}, "notes": ["The class leaves out the moments of the 4f electrons that are held in the core, and so holds only while those have no order of their own.", "The values leave out spin–orbit coupling.", "The remaining notes are on the crystal's structure and ground state.", "Tm is calculated as trivalent, with its 4f electrons held in the core, so their moment and levels are left out. Its PAW file is pslibrary's, regenerated with an added f projector that was set by agreement with VASP.", "r²SCAN puts the magnetic metals Cr, Fe and Co too low in energy beside many of their compounds, so one that has been made can seem unstable, most of all where that element is among its competing phases. r²SCAN puts grey tin, the reference for Sn, about 0.1 eV per atom too far below white tin, the metal (against the real difference in Mehl et al., arXiv:2010.07168). So a metal's formation energy can be about 0.1 eV too high for each Sn atom, as our fit to measured intermetallics also finds, with a wide scatter. That changes its energy above the hull only where elemental Sn is a competing phase.", "The ground state's values with spin–orbit coupling are our DFT code's without it, plus the changes that VASP finds in r²SCAN, since our DFT code can't add it with our PAW files that hold 4f electrons in the core.", "r²SCAN can give a metal moments that are too large, or that the real one lacks, and can choose the wrong order."], "structure": {"cell": {"a": 5.402, "c": 8.936}, "sites": [["Tm", "1a", 0, 0, 0], ["Fe", "6i", 0.5, 0, 0.2469], ["Sn", "2c", "1/3", "2/3", 0], ["Sn", "2d", "1/3", "2/3", 0.5], ["Sn", "2e", 0, 0, 0.3354]], "relaxed_in": "r²SCAN", "starting_structure": "a calculated one from the Materials Project"}, "values": {"is_altermagnet_without_4f_moments": false, "largest_spin_moment_within_a_sphere_without_4f_moments_μB": 2.71, "best_other_order_less_best_altermagnet_meV_per_magnetic_atom": -297}, "ground_state": {"method": "r²SCAN", "program": "our DFT code", "energy_above_hull_meV_per_atom": 61, "magnetic_order_without_4f_moments": "antiferromagnetic"}, "notes_on_the_results": {"notes": ["In the calculated order, spins are parallel out to 2.70 Å, and opposed in all of the Fe–Fe pairs at 4.41 Å and in all at 4.52 Å. The real crystal's pattern can be another.", "It isn't an altermagnet, since an inversion takes one spin's atoms to the other's, which makes the two spins' bands the same at every k-point. Of the orders that were searched, the best altermagnet lies 297 meV per Fe higher. That compares the best order of each sort on the structure and k-points of the search's rougher runs, and so leaves out what each gains by relaxing."]}}